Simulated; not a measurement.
{"material": "Cu(001) on AlPO₄(10−12) (berlinite structure)", "family": "metal films on oxides and halides", "design": {"metal": "Cu(001)", "substrate": "AlPO4(10-12)"}, "interface": "Cu(001) on AlPO₄(10−12) (berlinite structure)", "metal_structure": "fcc", "model": "A clean film on a clean face, at 0 K. It is strained to a common cell with at least six of its atoms to a layer, and never to a smaller one or a multiple of that, even where the two lattices match, so it usually meets the face at many different sites. The work of adhesion is the work to part them, or twice the metal's surface energy if that is less. The contact angle follows from it by the Young–Dupré equation.", "method": "r²SCAN+rVV10 with PAW, in the DFT code. The learned potential PET-MAD searched for the face's reconstruction and the film's placing, and DFT relaxed the lowest that it found, with the ceramic's lower half held and the film's outer layers rigid. There is no dipole correction. The search had left different reconstructions on the slab's top and its underside, and the film was laid on each. The first is the top's, and the second is the underside's, copied to the top. The work is counted from the more stable interface, which is the second, to the lower of the two bare slabs and of the two free films. The structures, the distances and the work before the sides relax are that interface's. The ceramic's surface energy is that of a slab with the lower of those two reconstructions on both sides, by r²SCAN+rVV10, with its own PAW datasets and a smooth cutoff centred on 540 eV. Each material's crystal, the ceramic's surface energy and the metal's were calculated once beforehand, and aren't among this design's timed runs. The crystals are from the DFT code, and a surface energy whose method isn't given above is from the DFT code.", "check_against_measurements": {"summary": "The work of adhesion was compared with published wetting, mostly read at second hand (Harding 1970, Ogino 1973, Li 1992, Gladkikh 2015, and others). Nearly all is of liquid drops, whose works were divided by 0.78, the median ratio of the liquids' measured tensions to the calculated surface energies. On 46 pairs, changes were 0.73 J/m² off, against 0.84 for predicting none, but changes of substrate alone were no better than predicting none, and Fe, Co and Ni on silica came out about 1 J/m² too low. So the least change is supported only for a change of metal. A single contact angle, fitted to all pairs, does better, at 0.60. Pairs that reacted in the laboratory were left out, though some are allowed here, such as Ti on MgO. The angle was not scored, and the height and the barrier are unchecked. Three pairs that were found later, on Y₂O₃ and BaTiO₃, were missed by 0.4 to 0.6 J/m², and leave those figures nearly as they are. Only 16 of the listed crystals were compared, so the rest are unchecked, as are films of Sb, Bi and compounds.", "properties": {"work of adhesion": {"bar": "missed, with an error in a change of 0.73 J/m² where at most 0.45 was allowed, and 73% of signs right where 80% were needed", "least_change_taken_as_resolved": "0.8 J/m²"}}, "failed": {"a work of adhesion's change between two substrates": "an error in a change of 0.68 J/m², against a bar of 0.45 and 0.60 for predicting no change"}}, "caution": "Some of these results are doubtful; see the notes after them.", "work_of_adhesion_J_per_m2": 0.65, "work_to_part_J_per_m2": 0.65, "work_to_part_before_sides_relax_J_per_m2": 1.4, "work_to_part_by_PET_MAD_J_per_m2": 0.46, "given_back_as_sides_relax_J_per_m2": {"film": 0.03, "ceramic": 0.71}, "contact_angle_degrees": 133, "metal_surface_energy_J_per_m2": 2.02, "ceramic_surface_energy_mean_of_both_faces_J_per_m2": 1.08, "first_layer_above_highest_ceramic_atom_angstrom": 1.78, "first_layer_to_nearest_ceramic_atom": {"Cu–O": {"least_angstrom": 1.98, "mean_angstrom": 2.84, "film_atoms": 22, "film_atoms_near_the_least": 6, "near_means_within_angstrom": 0.35}, "Cu–Al": {"least_angstrom": 2.47, "mean_angstrom": 3.54, "film_atoms": 22, "film_atoms_near_the_least": 4, "near_means_within_angstrom": 0.35}, "Cu–P": {"least_angstrom": 3.05, "mean_angstrom": 3.68, "film_atoms": 22, "film_atoms_near_the_least": 5, "near_means_within_angstrom": 0.35}}, "in_the_top_angstrom_of_a_cell_of_the_bare_face": "5 O, for the reconstruction under the film", "area_angstrom2": 135.0, "film_principal_strains": [-0.0037, -0.0286], "angle_as_laid_between_film_shortest_in_plane_bond_and_face_shortest_repeat_degrees": 0.0, "k_mesh": [5, 1, 1], "electron_barrier_with_HSE06_edges_eV": 3.06, "ceramic_HSE06_gap_on_its_mesh_eV": 7.84, "barrier_range_over_the_middle_atoms_eV": 0.5, "barrier_definition": "The bulk's HSE06 conduction edge, lined up on the electrostatic potential at the slab's middle atoms, less the slab's r²SCAN+rVV10 Fermi level. The range is the span of those atoms' line-ups. That span is between single sites of a thin, relaxed slab, and isn't the mean's error. In 173 test designs the innermost atoms alone moved the mean by at most about 0.25 eV.", "crystals": ["AlPO₄ is indexed in P3221, with a = 4.892 Å, c = 10.889 Å, as DFT relaxed it. It started from the Crystallography Open Database's entry 9006404, which PET-MAD relaxed first."], "structure_relaxed_by_PET_MAD": {"cell_angstrom": [[-1.635, 4.611, 0.0], [-26.007, -9.221, 0.0], [0.0, 0.0, 27.234]], "elements": ["O", "O", "O", "O", "Al", "Al", "P", "P", "O", "O", "O", "O", "O", "O", "O", "O", "Al", "Al", "P", "P", "O", "O", "O", "O", "O", "O", "O", "O", "P", "P", "Al", "Al", "O", "O", "O", "O", "O", "O", "O", "O", "Al", "Al", "P", "P", "O", "O", "O", "O", "O", "O", "O", "O", "Al", "Al", "P", "P", "O", "O", "O", "O", "O", "O", "O", "O", "P", "P", "Al", "Al", "O", "O", "O", "O", "O", "O", "O", "O", "Al", "Al", "P", "P", "O", "O", "O", "O", "O", "O", "O", "O", "Al", "Al", "P", "P", "O", "O", "O", "O", "O", "O", "O", "O", "P", "P", "Al", "Al", "O", "O", "O", "O", "Cu", "Cu", "Cu", "Cu", "Cu", "Cu", "Cu", "Cu", "Cu", "Cu", "Cu", "Cu", "Cu", "Cu", "Cu", "Cu", "Cu", "Cu", "Cu", "Cu", "Cu", "Cu", "Cu", "Cu", "Cu", "Cu", "Cu", "Cu", "Cu", "Cu", "Cu", "Cu", "Cu", "Cu", "Cu", "Cu", "Cu", "Cu", "Cu", "Cu", "Cu", "Cu", "Cu", "Cu", "Cu", "Cu", "Cu", "Cu", "Cu", "Cu", "Cu", "Cu", "Cu", "Cu", "Cu", "Cu", "Cu", "Cu", "Cu", "Cu", "Cu", "Cu", "Cu", "Cu", "Cu", "Cu", "Cu", "Cu", "Cu", "Cu", "Cu", "Cu", "Cu", "Cu", "Cu", "Cu", "Cu", "Cu", "Cu", "Cu", "Cu", "Cu", "Cu", "Cu", "Cu", "Cu", "Cu", "Cu"], "positions_angstrom": [[-1.717, 0.103, 5.5], [-14.721, -4.508, 5.5], [-8.666, -0.375, 5.698], [-21.67, -4.986, 5.698], [-10.153, 0.272, 6.578], [-23.157, -4.339, 6.578], [-2.865, 0.334, 6.524], [-15.869, -4.277, 6.524], [-6.642, 1.108, 6.206], [-19.646, -3.502, 6.206], [-12.234, -3.357, 6.301], [-25.238, -7.967, 6.301], [-3.799, -0.872, 6.6], [-16.803, -5.483, 6.6], [-11.198, -1.119, 6.672], [-24.201, -5.73, 6.672], [-0.454, 0.154, 6.848], [-13.458, -4.457, 6.848], [-7.737, 0.216, 6.794], [-20.74, -4.394, 6.794], [-3.781, 1.554, 6.367], [-16.784, -3.057, 6.367], [-9.745, -3.112, 6.532], [-22.748, -7.723, 6.532], [-1.946, 0.547, 7.758], [-14.949, -4.064, 7.758], [-8.841, 1.001, 7.563], [-21.845, -3.61, 7.563], [-11.101, -2.605, 7.008], [-24.104, -7.215, 7.008], [-5.375, 2.04, 6.966], [-18.378, -2.571, 6.966], [-7.082, -0.817, 7.722], [-20.085, -5.428, 7.722], [-14.3, -1.015, 7.93], [-1.296, 3.596, 7.93], [-11.295, -2.778, 8.524], [-24.299, -7.388, 8.524], [-5.792, 1.951, 8.684], [-18.795, -2.66, 8.684], [-7.218, -1.161, 9.461], [-20.222, -5.771, 9.461], [-1.533, 3.453, 9.464], [-14.536, -1.158, 9.464], [-3.398, -0.469, 9.555], [-16.401, -5.079, 9.555], [-10.554, -0.31, 9.564], [-23.557, -4.921, 9.564], [-2.412, 2.233, 9.752], [-15.415, -2.377, 9.752], [-8.168, -2.576, 9.836], [-21.171, -7.186, 9.836], [-11.553, -1.703, 9.888], [-24.557, -6.314, 9.888], [-5.867, 2.903, 9.888], [-18.871, -1.707, 9.888], [-0.629, 0.097, 9.94], [-13.633, -4.514, 9.94], [-8.133, 0.194, 10.122], [-21.131, -4.41, 10.106], [-13.194, -1.267, 10.175], [-26.2, -5.878, 10.177], [-5.648, -1.243, 10.149], [-18.652, -5.854, 10.15], [-9.579, 0.61, 10.315], [-22.575, -4.0, 10.312], [-2.252, 0.602, 10.274], [-15.256, -4.008, 10.284], [-5.368, 2.133, 11.134], [-18.365, -2.491, 11.11], [-11.029, -2.515, 11.358], [-24.048, -7.135, 11.363], [-9.901, 0.552, 11.848], [-22.868, -4.059, 11.85], [-2.593, 0.625, 12.024], [-15.572, -3.954, 12.043], [-5.655, 1.88, 12.83], [-18.68, -2.663, 12.8], [-11.377, -2.538, 12.85], [-24.324, -7.218, 12.866], [-1.8, 2.636, 13.313], [-14.904, -1.76, 13.098], [-7.371, -1.474, 12.042], [-20.363, -6.065, 12.031], [-12.2, -3.765, 13.219], [-25.104, -8.482, 13.22], [-6.64, 0.494, 13.433], [-19.677, -4.045, 13.376], [-8.421, -2.662, 12.883], [-21.339, -7.281, 12.904], [-2.643, 1.352, 13.367], [-15.663, -3.085, 13.299], [-12.11, -1.271, 13.267], [-25.069, -5.986, 13.361], [-5.09, -1.413, 13.314], [-18.056, -5.901, 13.243], [-10.004, -2.57, 13.591], [-22.932, -7.214, 13.566], [-4.124, 1.78, 13.662], [-17.155, -2.741, 13.592], [-6.564, -1.025, 13.275], [-19.542, -5.561, 13.232], [-13.691, -0.777, 13.919], [-26.634, -5.458, 14.016], [-2.207, 0.414, 14.498], [-15.136, -3.795, 14.537], [-7.402, -1.918, 14.285], [-20.303, -6.464, 14.285], [-49.838, -11.819, 16.343], [-47.432, -10.977, 16.288], [-45.039, -10.15, 16.349], [-42.606, -9.44, 16.217], [-40.222, -8.478, 16.267], [-37.906, -7.548, 16.261], [-35.493, -6.735, 16.293], [-33.099, -5.947, 16.38], [-30.86, -4.95, 16.18], [-28.479, -4.082, 16.12], [-52.118, -12.796, 16.297], [-50.57, -9.48, 16.386], [-48.184, -8.642, 16.376], [-45.808, -7.819, 16.334], [-43.354, -7.083, 16.244], [-41.07, -6.113, 16.323], [-38.773, -5.252, 16.308], [-36.396, -4.458, 16.399], [-34.005, -3.668, 16.356], [-31.712, -2.652, 16.247], [-29.239, -1.738, 16.311], [-52.888, -10.435, 16.281], [-51.356, -11.106, 18.109], [-48.972, -10.229, 18.117], [-46.598, -9.395, 18.103], [-44.194, -8.576, 18.097], [-41.833, -7.75, 18.096], [-39.505, -6.87, 18.089], [-37.152, -6.029, 18.1], [-34.762, -5.206, 18.128], [-32.366, -4.332, 18.092], [-30.068, -3.409, 18.055], [-27.703, -2.705, 18.088], [-50.52, -13.402, 18.124], [-48.154, -12.516, 18.117], [-45.783, -11.686, 18.114], [-43.367, -10.879, 18.071], [-41.059, -10.057, 18.086], [-38.684, -9.156, 18.133], [-36.338, -8.305, 18.095], [-33.945, -7.501, 18.129], [-31.549, -6.632, 18.1], [-29.258, -5.712, 18.047], [-26.882, -4.978, 18.153], [-49.732, -11.793, 19.954], [-47.367, -10.954, 19.954], [-45.003, -10.116, 19.954], [-42.639, -9.278, 19.954], [-40.274, -8.44, 19.954], [-37.91, -7.601, 19.954], [-35.546, -6.763, 19.954], [-33.182, -5.925, 19.954], [-30.817, -5.086, 19.954], [-28.453, -4.248, 19.954], [-52.096, -12.631, 19.954], [-50.549, -9.488, 19.954], [-48.185, -8.649, 19.954], [-45.82, -7.811, 19.954], [-43.456, -6.973, 19.954], [-41.092, -6.134, 19.954], [-38.728, -5.296, 19.954], [-36.363, -4.458, 19.954], [-33.999, -3.62, 19.954], [-31.635, -2.781, 19.954], [-29.27, -1.943, 19.954], [-52.913, -10.326, 19.954], [-51.322, -11.059, 21.734], [-48.958, -10.221, 21.734], [-46.594, -9.383, 21.734], [-44.23, -8.544, 21.734], [-41.865, -7.706, 21.734], [-39.501, -6.868, 21.734], [-37.137, -6.03, 21.734], [-34.772, -5.191, 21.734], [-32.408, -4.353, 21.734], [-30.044, -3.515, 21.734], [-27.68, -2.676, 21.734], [-50.505, -13.364, 21.734], [-48.141, -12.526, 21.734], [-45.776, -11.688, 21.734], [-43.412, -10.85, 21.734], [-41.048, -10.011, 21.734], [-38.684, -9.173, 21.734], [-36.319, -8.335, 21.734], [-33.955, -7.496, 21.734], [-31.591, -6.658, 21.734], [-29.226, -5.82, 21.734], [-26.862, -4.982, 21.734]]}, "structure_relaxed_by_DFT": {"cell_angstrom": [[-1.635, 4.611, 0.0], [-26.007, -9.221, 0.0], [0.0, 0.0, 27.234]], "elements": ["O", "O", "O", "O", "Al", "Al", "P", "P", "O", "O", "O", "O", "O", "O", "O", "O", "Al", "Al", "P", "P", "O", "O", "O", "O", "O", "O", "O", "O", "P", "P", "Al", "Al", "O", "O", "O", "O", "O", "O", "O", "O", "Al", "Al", "P", "P", "O", "O", "O", "O", "O", "O", "O", "O", "Al", "Al", "P", "P", "O", "O", "O", "O", "O", "O", "O", "O", "P", "P", "Al", "Al", "O", "O", "O", "O", "O", "O", "O", "O", "Al", "Al", "P", "P", "O", "O", "O", "O", "O", "O", "O", "O", "Al", "Al", "P", "P", "O", "O", "O", "O", "O", "O", "O", "O", "P", "P", "Al", "Al", "O", "O", "O", "O", "Cu", "Cu", "Cu", "Cu", "Cu", "Cu", "Cu", "Cu", "Cu", "Cu", "Cu", "Cu", "Cu", "Cu", "Cu", "Cu", "Cu", "Cu", "Cu", "Cu", "Cu", "Cu", "Cu", "Cu", "Cu", "Cu", "Cu", "Cu", "Cu", "Cu", "Cu", "Cu", "Cu", "Cu", "Cu", "Cu", "Cu", "Cu", "Cu", "Cu", "Cu", "Cu", "Cu", "Cu", "Cu", "Cu", "Cu", "Cu", "Cu", "Cu", "Cu", "Cu", "Cu", "Cu", "Cu", "Cu", "Cu", "Cu", "Cu", "Cu", "Cu", "Cu", "Cu", "Cu", "Cu", "Cu", "Cu", "Cu", "Cu", "Cu", "Cu", "Cu", "Cu", "Cu", "Cu", "Cu", "Cu", "Cu", "Cu", "Cu", "Cu", "Cu", "Cu", "Cu", "Cu", "Cu", "Cu", "Cu"], "positions_angstrom": [[-1.717, 0.103, 5.5], [-14.721, -4.508, 5.5], [-8.666, -0.375, 5.698], [-21.67, -4.986, 5.698], [-10.153, 0.272, 6.578], [-23.157, -4.339, 6.578], [-2.865, 0.334, 6.524], [-15.869, -4.277, 6.524], [-6.642, 1.108, 6.206], [-19.646, -3.502, 6.206], [-12.234, -3.357, 6.301], [-25.238, -7.967, 6.301], [-3.799, -0.872, 6.6], [-16.803, -5.483, 6.6], [-11.198, -1.119, 6.672], [-24.201, -5.73, 6.672], [-0.454, 0.154, 6.848], [-13.458, -4.457, 6.848], [-7.737, 0.216, 6.794], [-20.74, -4.394, 6.794], [-3.781, 1.554, 6.367], [-16.784, -3.057, 6.367], [-9.745, -3.112, 6.532], [-22.748, -7.723, 6.532], [-1.946, 0.547, 7.758], [-14.949, -4.064, 7.758], [-8.841, 1.001, 7.563], [-21.845, -3.61, 7.563], [-11.101, -2.605, 7.008], [-24.104, -7.215, 7.008], [-5.375, 2.04, 6.966], [-18.378, -2.571, 6.966], [-7.082, -0.817, 7.722], [-20.085, -5.428, 7.722], [-14.3, -1.015, 7.93], [-1.296, 3.596, 7.93], [-11.295, -2.778, 8.524], [-24.299, -7.388, 8.524], [-5.792, 1.951, 8.684], [-18.795, -2.66, 8.684], [-7.218, -1.161, 9.461], [-20.222, -5.771, 9.461], [-1.533, 3.453, 9.464], [-14.536, -1.158, 9.464], [-3.398, -0.469, 9.555], [-16.401, -5.079, 9.555], [-10.554, -0.31, 9.564], [-23.557, -4.921, 9.564], [-2.412, 2.233, 9.752], [-15.415, -2.377, 9.752], [-8.168, -2.576, 9.836], [-21.171, -7.186, 9.836], [-11.553, -1.703, 9.888], [-24.557, -6.314, 9.888], [-5.867, 2.903, 9.888], [-18.871, -1.707, 9.888], [-0.629, 0.097, 9.94], [-13.633, -4.514, 9.94], [-8.134, 0.199, 10.095], [-21.133, -4.405, 10.077], [-13.192, -1.263, 10.158], [-26.197, -5.874, 10.16], [-5.646, -1.232, 10.125], [-18.65, -5.844, 10.126], [-9.578, 0.612, 10.323], [-22.575, -3.999, 10.32], [-2.254, 0.601, 10.298], [-15.258, -4.008, 10.304], [-5.372, 2.128, 11.119], [-18.373, -2.495, 11.101], [-11.035, -2.552, 11.32], [-24.063, -7.196, 11.315], [-9.881, 0.551, 11.85], [-22.851, -4.059, 11.851], [-2.575, 0.603, 12.025], [-15.571, -3.965, 12.035], [-5.652, 1.906, 12.832], [-18.679, -2.641, 12.807], [-11.371, -2.554, 12.821], [-24.33, -7.238, 12.828], [-1.788, 2.648, 13.253], [-14.87, -1.77, 13.052], [-7.374, -1.475, 12.009], [-20.379, -6.058, 12.002], [-12.18, -3.784, 13.202], [-25.094, -8.498, 13.22], [-6.654, 0.519, 13.365], [-19.688, -4.025, 13.325], [-8.391, -2.667, 12.906], [-21.322, -7.284, 12.925], [-2.631, 1.369, 13.356], [-15.65, -3.075, 13.287], [-12.11, -1.284, 13.206], [-25.086, -5.995, 13.264], [-5.084, -1.369, 13.248], [-18.058, -5.865, 13.174], [-9.994, -2.559, 13.546], [-22.935, -7.198, 13.514], [-4.11, 1.801, 13.612], [-17.137, -2.702, 13.549], [-6.562, -1.0, 13.23], [-19.546, -5.541, 13.191], [-13.673, -0.795, 13.931], [-26.615, -5.481, 14.025], [-2.2, 0.454, 14.498], [-15.142, -3.798, 14.513], [-7.375, -1.881, 14.259], [-20.281, -6.44, 14.257], [-49.821, -11.823, 16.344], [-47.409, -10.975, 16.294], [-45.036, -10.13, 16.349], [-42.618, -9.399, 16.217], [-40.221, -8.482, 16.24], [-37.899, -7.574, 16.275], [-35.512, -6.736, 16.301], [-33.121, -5.918, 16.387], [-30.859, -4.976, 16.185], [-28.467, -4.115, 16.127], [-52.126, -12.728, 16.277], [-50.564, -9.478, 16.352], [-48.184, -8.648, 16.367], [-45.822, -7.807, 16.349], [-43.383, -7.045, 16.267], [-41.061, -6.115, 16.288], [-38.744, -5.269, 16.296], [-36.39, -4.448, 16.374], [-33.999, -3.633, 16.369], [-31.695, -2.669, 16.286], [-29.229, -1.765, 16.288], [-52.909, -10.374, 16.266], [-51.364, -11.083, 18.083], [-48.978, -10.227, 18.1], [-46.6, -9.387, 18.096], [-44.197, -8.556, 18.086], [-41.83, -7.734, 18.074], [-39.51, -6.876, 18.064], [-37.152, -6.026, 18.088], [-34.772, -5.191, 18.113], [-32.368, -4.321, 18.088], [-30.045, -3.43, 18.04], [-27.699, -2.682, 18.078], [-50.526, -13.384, 18.107], [-48.155, -12.519, 18.099], [-45.788, -11.681, 18.104], [-43.374, -10.856, 18.061], [-41.053, -10.036, 18.07], [-38.682, -9.16, 18.118], [-36.334, -8.312, 18.081], [-33.953, -7.492, 18.115], [-31.558, -6.617, 18.092], [-29.242, -5.732, 18.038], [-26.887, -4.958, 18.126], [-49.734, -11.786, 19.922], [-47.369, -10.948, 19.922], [-45.005, -10.109, 19.922], [-42.641, -9.271, 19.922], [-40.276, -8.433, 19.922], [-37.912, -7.594, 19.922], [-35.548, -6.756, 19.922], [-33.184, -5.918, 19.922], [-30.819, -5.08, 19.922], [-28.455, -4.241, 19.922], [-52.098, -12.624, 19.922], [-50.551, -9.481, 19.922], [-48.187, -8.642, 19.922], [-45.822, -7.804, 19.922], [-43.458, -6.966, 19.922], [-41.094, -6.128, 19.922], [-38.73, -5.289, 19.922], [-36.365, -4.451, 19.922], [-34.001, -3.613, 19.922], [-31.637, -2.774, 19.922], [-29.272, -1.936, 19.922], [-52.915, -10.319, 19.922], [-51.324, -11.052, 21.702], [-48.96, -10.214, 21.702], [-46.596, -9.376, 21.702], [-44.232, -8.538, 21.702], [-41.867, -7.699, 21.702], [-39.503, -6.861, 21.702], [-37.139, -6.023, 21.702], [-34.774, -5.184, 21.702], [-32.41, -4.346, 21.702], [-30.046, -3.508, 21.702], [-27.682, -2.67, 21.702], [-50.507, -13.358, 21.702], [-48.143, -12.519, 21.702], [-45.779, -11.681, 21.702], [-43.414, -10.843, 21.702], [-41.05, -10.005, 21.702], [-38.686, -9.166, 21.702], [-36.322, -8.328, 21.702], [-33.957, -7.49, 21.702], [-31.593, -6.652, 21.702], [-29.229, -5.813, 21.702], [-26.864, -4.975, 21.702]]}, "notes_on_the_results": {"warnings": ["The ceramic's top, from which the height is taken, is at its highest O, and 0.21 Å above the bare face's. Of the atoms in its outer 1 Å, 2 of 10 O have risen by 0.40 to 0.41 Å, 2 of 2 Al have risen by 0.69 to 0.79 Å and 1 of 1 P has risen by 0.37 Å. The rest have kept their heights within 0.1 Å.", "The face's reconstructions come from short searches, so the film or the bare face may prefer yet another."]}, "run_times": ["search of a film's placings with PET-MAD (196 atoms): 465 s on 16 vCPUs (AMD EPYC).", "r²SCAN+rVV10 relaxation of a slab, 5 runs (88 to 196 atoms): 92 to 1,825 s each on 16 vCPUs (AMD EPYC, Intel Xeon).", "r²SCAN+rVV10 single point of a bare slab, 2 runs (108 atoms): 49 to 51 s each on 16 vCPUs (Intel Xeon).", "r²SCAN+rVV10 single point of a bare film in the DFT code, 2 runs (88 atoms): 58 to 101 s each on 16 vCPUs (AMD EPYC, Intel Xeon).", "r²SCAN+rVV10 single point of a joined cell, 2 runs (196 atoms): 115 to 306 s each on 16 vCPUs (AMD EPYC, Intel Xeon).", "r²SCAN+rVV10 single point of a crystal (18 atoms): 4 s on 16 vCPUs (AMD EPYC).", "HSE06 single point of a crystal (18 atoms): 16 s on 16 vCPUs (Intel Xeon).", "search of a film's placings with PET-MAD (196 atoms): 238 s on 16 vCPUs (Intel Xeon).", "r²SCAN+rVV10 relaxation of a joined cell (196 atoms): 420 s on 16 vCPUs (AMD EPYC).", "r²SCAN+rVV10 relaxation of a bare slab, 3 runs (108 atoms): 93 to 743 s each on 16 vCPUs (AMD EPYC, Intel Xeon).", "r²SCAN+rVV10 relaxation of a bare film in the DFT code, 2 runs (88 atoms): 132 to 1,134 s each on 16 vCPUs (Intel Xeon)."]}